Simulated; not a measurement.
{"property": "capture of carriers at a defect's level", "host": "α-quartz SiO₂", "formula": "SiO2", "space_group": "P3_221", "defect": "As on a site of Si next to C on a site of O", "symbol": "As_Si–C_O", "level": "(+3/+2)", "method": "Every value is calculated by DFT, and not measured, in our plane-wave PAW DFT code. Each is under its method's name: the screened hybrid HSE06; DD-r²SCAN, which is r²SCAN with a share of 1/ε∞ = 0.417 of unscreened exact exchange; the middle-range hybrid HISS; or plain r²SCAN, whose gap is too narrow. The cell has 144 sites, on r²SCAN's lattice, with one mean-value k-point and smooth cutoffs centred on 510 eV (HSE06 and HISS) and 540 eV (DD-r²SCAN and r²SCAN). Each charge's start came from a search of many sites, shapes and spins in r²SCAN and HSE06, on an earlier build. HSE06 relaxed those starts. To find two states that a downhill path joins, one charge's structure is then given the other charge and relaxed. Each method relaxed both states at those spins, and followed each along the line through the minima, with closed shells kept unpolarised. Lower electronic states were searched for at both minima's structures, and not at the other points. The points take a looser SCF tolerance than the default, which moved a test's energy by under 0.2 meV. Where the carrier leaves its orbital on the defect, the difference of the two curves is extended as a straight line. Levels have Kumagai and Oba's correction (Phys. Rev. B 89, 195205), and count from that method's own band edges. The ions beyond the cell are added, as a second vibration that a point charge displaces, to the relaxation energies, Huang–Rhys factors, light, barriers and cross-sections. Cross-sections follow Alkauskas, Yan and Van de Walle (Phys. Rev. B 90, 075202), on each method's anharmonic curves. All take HSE06's electron–phonon coupling with the bands within 26 meV of the edge, uncorrected for the cell's charge, and a point charge's Sommerfeld factor at HSE06's harmonic mean mass. That analysis is by our own code. There is no spin–orbit coupling, dispersion term, vibrational entropy or narrowing of the gap by vibrations.", "lab_check": {"result": "This kind missed most of the marks that were set before it was compared with measurements. Only its levels passed. The figures are HSE06's, mostly for Si, Ge and GaN, and no gate oxide or silicon nitride was checked.", "levels": "Passed in HSE06 and DD-r²SCAN, and missed in the other two. 55 of 57 were found, and missed by 0.13 eV on average (10% of the gap), and by up to 0.67. DD-r²SCAN's missed by 0.13, HISS's by 0.18 and r²SCAN's by 0.28. Differences within a host missed by 0.14 eV, which is 90% of their mean size, though those over 0.2 eV had the right sign in 93% of pairs. The only three in oxides (Ga₂O₃ and ZnO) were all about 0.4 eV too shallow (34 to 71% of their depth). HSE06's gaps of GaN and AlN are 8% too narrow, and the other hybrids' 5 to 16% too wide. Oxides' gaps may be further off.", "relaxation_energies": "Missed. 20 were too large by 0.17 eV on average (53% of the measured mean), as an offset and not a factor, and the other hybrids' were larger still. In GaN about 0.07 eV of that comes from how the measured ones are defined. Changes within a host were good to 28%, and those over 0.1 eV had the right sign in 96% of pairs. Ten phonon energies were 37% too low, largely as they leave out the ions beyond the cell.", "light": "Missed. All 16 energies were too low, by 0.45 eV on average (17%; DD-r²SCAN's missed by 12% and HISS's by 11%) and by up to 1.3 in ZnO, though changes over 0.2 eV within a host all had the right sign. Ten widths in GaN were within 11% on average, but their order was unreliable.", "cross_sections": "Missed badly. 30 of 44 got a value. The 16 that release under three times their relaxation energy were off by a median factor of 10, and by up to 10⁵. The other 14 were off by a median factor of about 6,000, and by up to 10¹⁰ or more, nearly all too low, as were all 7 at attractive centres.", "barriers": "Missed. The cross-sections' own had a value for only 11, which missed by 0.02 eV on average, or as much as their size. Of the 16 classical barriers on the curves, 8 were under 0.1 eV, and the rest were 0.12 to 2.3 eV. So a high barrier or a small cross-section here doesn't show that the real capture is slow."}, "known_error": "A random sample, of 69 levels of 25 defects, was repeated in HSE06 in a cell about twice as large, at one k-point. In gaps over 2 eV the levels moved by 0.3% of the gap on average, the relaxation energies by 1.5% of their mean and the barriers by 5% of theirs. In narrower gaps those were 1.3%, 7% and 27%, the last mostly in a few cases. Cross-sections typically moved under twofold, but at worst by over 10⁵ (in Ge). By the later, fuller set of those repeats, about one in nine distances between the minima, and one in seven Huang–Rhys factors, moved by 10% or more. Searching 26 crossings in all coordinates changed their barriers by about 20% of their mean, and lowered 5 by over 0.1 eV. In a small cell, VASP's HSE06 repeated 172 sums of the two relaxation energies to 0.3% of their mean in the wider gaps, and to 0.5% in the narrower. In one more it ended in another electronic state, and was 55% higher. A barrier that rests on an extended curve is rough. Searching 61 defects again, with three times the random moves, found a lower state at 7 of their 183 stable charges (4%).", "definitions": "Q is the mass-weighted distance along the straight line from the higher charge's minimum (x = 0) to the lower's (x = 1). A charge's relaxation energy is its energy at the other's structure above its own minimum. Its phonon energy is from the cell's curvature along Q about that minimum, and its Huang–Rhys factor counts the phonons in its relaxation. A barrier on the curves is the least classical energy at which the two states meet, with the carrier at its band's edge. Tunnelling or a crossing off the line can make a real activation energy far lower, and a repulsive centre's field adds to it. Marcus's is (released − λ)²/4λ, for the mean relaxation energy λ, where the two are within twofold. A capture is inverted if it releases more than the final charge's relaxation energy. Light's energies are vertical ones, between the level and that band's edge. They're given where they lie in the gap and both charges keep the carrier on the defect, and don't show that it glows. A width is at half height, for a Gaussian. It takes one vibration along the line for all those in the cell, and so is narrower than they would give wherever soft and stiff ones both take part. A cross-section is for direct capture by many phonons alone, into one final structure, and is the coefficient over √(3kT/m), with the density-of-states mass. It leaves out capture through excited or hydrogen-like states, other vibrations, Auger capture and light, so a real one can be far larger. The carrier is taken to be in its band, though many oxides trap holes by themselves. A host's atom between the sites, with an empty site beside it, has sometimes just swung aside by about 1 Å, with its bonds whole. A small v is a vacancy.", "notes_with_values_in_HSE06_unless_they_name_another_method": ["Some of these results are doubtful; see the notes after them."], "band_gap_eV": {"HSE06": 7.82, "DD-r²SCAN": 10.58, "HISS": 8.97, "r²SCAN": 6.61}, "level_above_valence_band_eV": {"HSE06": 0.87, "DD-r²SCAN": 2.59, "HISS": 1.52, "r²SCAN": 0.07}, "distance_between_the_minima_u½Å": {"HSE06": 3.77, "DD-r²SCAN": 4.4, "HISS": 4.15, "r²SCAN": 3.6}, "longest_move_of_an_atom_Å": {"HSE06": 0.37, "DD-r²SCAN": 0.44, "HISS": 0.41, "r²SCAN": 0.35}, "part_of_each_relaxation_energy_from_ions_beyond_the_cell_eV": 0.33, "states": [{"charge": 3, "net_spin_μB": 2, "structure_in_HSE06": "One As lies between the sites, with 2 O at 1.71 to 1.97 Å. One C lies between the sites, with 2 O at 1.23 to 1.25 Å. A 2-fold site of O is empty, 1.41 Å from the As and 2.72 Å from the C. A 4-fold site of Si is empty, 2.03 Å from the As and 1.40 Å from the C. The two empty sites are 1.62 Å apart. Those two atoms are 3.38 Å apart.", "relaxation_energy_eV": {"HSE06": 1.33, "DD-r²SCAN": 1.49, "HISS": 1.45, "r²SCAN": 1.22}, "phonon_energy_meV": {"HSE06": 23, "DD-r²SCAN": 20, "HISS": 21, "r²SCAN": 23}, "Huang_Rhys_factor": {"HSE06": 47.0, "DD-r²SCAN": 61.0, "HISS": 56.0, "r²SCAN": 41.0}}, {"charge": 2, "net_spin_μB": 1, "structure_in_HSE06": "One As lies between the sites, with 2 O at 1.76 to 2.12 Å and 1 Si at 2.50 Å. One C lies between the sites, with 2 O at 1.23 to 1.25 Å. A 2-fold site of O is empty, 1.36 Å from the As and 2.72 Å from the C. A 4-fold site of Si is empty, 1.93 Å from the As and 1.42 Å from the C. The two empty sites are 1.62 Å apart. Those two atoms are 3.25 Å apart.", "relaxation_energy_eV": {"HSE06": 1.63, "DD-r²SCAN": 1.88, "HISS": 1.81, "r²SCAN": 1.49}, "phonon_energy_meV": {"HSE06": 30, "DD-r²SCAN": 29, "HISS": 30, "r²SCAN": 30}, "Huang_Rhys_factor": {"HSE06": 46.0, "DD-r²SCAN": 56.0, "HISS": 52.0, "r²SCAN": 42.0}}], "electron_capture": {"reaction": "As_Si–C_O(+3) + e⁻ → As_Si–C_O(+2)", "centre": "attractive", "energy_released_eV": {"HSE06": 6.95, "DD-r²SCAN": 7.99, "HISS": 7.45, "r²SCAN": 6.53}, "barrier_rests_on_an_extended_curve_in": "HSE06, DD-r²SCAN, HISS and r²SCAN", "barrier_on_the_curves_eV": {"HSE06": "over 2.5", "DD-r²SCAN": "over 2.5", "HISS": "over 2.5", "r²SCAN": "over 2.5"}, "Marcus's_barrier_eV": {"HSE06": "over 2.5", "DD-r²SCAN": "over 2.5", "HISS": "over 2.5", "r²SCAN": "over 2.5"}, "emitted_light_eV": {"HSE06": 5.32, "DD-r²SCAN": 6.11, "HISS": 5.64, "r²SCAN": 5.04}, "its_width_at_0_K_eV": {"HSE06": 0.64, "DD-r²SCAN": 0.67, "HISS": 0.67, "r²SCAN": 0.61}, "absorbed_light_that_frees_the_carrier_eV": {"DD-r²SCAN": 9.48, "HISS": 8.9}, "doubts_on_the_cross_section": "In HSE06 the capture releases over three times its relaxation energy, where one vibration gives far too little, and other routes usually take over. An attractive centre often captures much faster through its hydrogen-like states.", "direct_multiphonon_cross_section_at_300_K_cm²": {"HSE06": "under 1e-24", "DD-r²SCAN": "under 1e-24", "HISS": "under 1e-24", "r²SCAN": "under 1e-24"}, "in_HSE06": {"coupling_eV_per_u½Å": 0.073, "coupling_taken_at": "As_Si–C_O(+2)", "Sommerfeld_factor_at_300_K": 76.0}}, "hole_capture": {"reaction": "As_Si–C_O(+2) + h⁺ → As_Si–C_O(+3)", "centre": "repulsive", "energy_released_eV": {"HSE06": 0.87, "DD-r²SCAN": 2.59, "HISS": 1.52, "r²SCAN": 0.07}, "barrier_on_the_curves_eV": {"HSE06": 0.05, "HISS": 0.0}, "Marcus's_barrier_eV": {"HSE06": 0.06, "DD-r²SCAN": 0.12, "HISS": 0.0, "r²SCAN": 0.3}, "emitted_light_eV": {"DD-r²SCAN": 1.1, "HISS": 0.07}, "its_width_at_0_K_eV": {"DD-r²SCAN": 0.61}, "absorbed_light_that_frees_the_carrier_eV": {"HSE06": 2.5, "DD-r²SCAN": 4.47, "HISS": 3.33, "r²SCAN": 1.57}, "doubts_on_the_cross_section": "The coupling along the line is very weak, as it is where symmetry forbids it, so other vibrations, or a band just past the edge, may carry the capture. In HSE06 the curves cross close to the minimum at which the coupling was taken, where a coupling that is linear in the move vanishes, so the cross-section may be off tenfold or more, mostly by being too small. A point charge overstates the repulsion of so heavy or weakly screened a carrier.", "direct_multiphonon_cross_section_at_300_K_cm²": {"HSE06": "under 1e-24", "DD-r²SCAN": "under 1e-24", "r²SCAN": "under 1e-24"}, "in_HSE06": {"coupling_eV_per_u½Å": 0.0025, "coupling_taken_at": "As_Si–C_O(+2)", "Sommerfeld_factor_at_300_K": 9.7e-17}}, "agreement_between_methods": {"the_level_lies": {"in the gap's lower half": "HSE06, DD-r²SCAN, HISS and r²SCAN"}, "the_lower_barrier_on_the_curves_is": {"the hole's": "HSE06, DD-r²SCAN, HISS and r²SCAN"}, "the_electron's_capture_is": {"inverted": "HSE06, DD-r²SCAN, HISS and r²SCAN"}, "the_hole's_capture_is": {"not inverted": "HSE06 and r²SCAN", "inverted": "DD-r²SCAN and HISS"}, "range_of_λ_among_the_hybrids_as_percent_of_its_mean": 13}, "atoms_in_HSE06": {"orbital_that_takes_the_carrier": "By Löwdin's projections at x = 0.5 and one k-point, which can make like atoms differ, it has 59% on As1 (mostly p), 11% on Si1 (mostly p) and 9% on O3 (mostly p), and 1% on the half of the atoms that is furthest from the defect.", "bonds_and_near_distances_that_change_most_Å_from_+3_to_+2": ["Si1–As1 2.791 → 2.498", "O4–As1 1.970 → 2.119", "As1–O3 1.705 → 1.757", "Si1–O5 1.556 → 1.606", "O4–Si2 1.750 → 1.706", "Si3–O4 1.729 → 1.689"], "columns": "atom | place at x = 0, in Å from the defect's middle | move to x = 1, in Å | moments at x = 0 and 1, in μB | Bader charges likewise", "nearest_atoms": ["As1 | -1.09 -1.14 -0.23 | -0.02 0.20 -0.09 | 0.57 0.01 | 1.35 0.93", "C1 | 0.78 1.57 0.51 | -0.01 0.02 -0.05 | 0.61 0.60 | 1.85 1.84", "O1 | 1.42 0.64 1.00 | 0.00 0.04 -0.03 | 0.15 0.14 | -1.35 -1.36", "O2 | -0.10 1.43 -0.36 | -0.01 0.00 -0.04 | 0.14 0.14 | -1.37 -1.36", "O3 | -1.08 -0.67 1.41 | 0.08 -0.03 0.01 | 0.09 0.01 | -1.36 -1.41", "Si1 | 1.22 -2.20 -1.40 | -0.27 0.14 0.22 | 0.11 0.00 | 3.17 2.92", "O4 | -2.56 -2.45 -0.27 | 0.02 -0.05 -0.06 | 0.03 0.01 | -1.54 -1.59", "O5 | 1.84 -1.09 -2.30 | -0.10 0.01 0.12 | 0.01 0.00 | -1.66 -1.67", "O6 | -2.12 1.15 -1.95 | -0.06 0.09 -0.12 | 0.03 0.00 | -1.66 -1.67", "Si2 | -3.79 -1.93 -1.41 | 0.03 -0.02 0.01 | 0.01 0.00 | 3.34 3.34", "Si3 | -2.28 -3.98 0.48 | 0.02 0.01 -0.04 | 0.01 0.00 | 3.34 3.34"]}, "curves_in_HSE06": {"columns": "x | Q in u½Å | the cell's energy in eV above its own minimum, of As_Si–C_O(+3) | of As_Si–C_O(+2). Brackets mark a point that the curve leaves out, as one charge's electrons are changing their state there or before it, and a dash one that wasn't obtained.", "points": ["-1.78 | -6.72 | 2.634 | –", "-1.33 | -5.01 | 1.421 | –", "-0.86 | -3.23 | 0.590 | (3.164)", "-0.39 | -1.47 | 0.127 | (2.197)", "0.00 | 0.00 | 0.000 | 1.296", "0.25 | 0.94 | 0.055 | 0.768", "0.50 | 1.88 | 0.231 | 0.357", "0.75 | 2.83 | 0.540 | 0.093", "1.00 | 3.77 | 0.993 | 0.000", "1.31 | 4.94 | 1.770 | 0.154", "1.61 | 6.06 | (2.717) | 0.611", "1.91 | 7.20 | (3.709) | 1.406", "2.23 | 8.39 | – | 2.601"]}, "host_crystal": {"primitive_cell_Å": ["4.9192 0.0000 0.0000", "-2.4596 4.2602 0.0000", "0.0000 0.0000 5.4160"], "supercell_matrix": [[-2, 1, 0], [-2, -3, 0], [2, 1, 2]], "nearest_image_Å": 13, "means_over_directions_in_r²SCAN": {"optical_permittivity": 2.4, "static_permittivity": 4.5, "mean_longitudinal_optical_phonon_meV": 124}, "masses_of_one_band_and_valley_in_HSE06": {"electron": {"density_of_states": 0.49, "harmonic_mean": 0.49}, "hole": {"density_of_states": 4.2, "harmonic_mean": 3.0}}}, "notes_on_the_results": {"notes_with_values_in_HSE06_unless_they_name_another_method": ["In As_Si–C_O(+3), As has left its site.", "In As_Si–C_O(+3), C has left its site.", "As_Si–C_O(+3) is never the lowest charge (a negative U), by at least 0.19 eV: +4 and +2 are equal at 0.58 eV from the valence band's edge.", "The search for starts, in HSE06 or r²SCAN, met a state well under its own lowest As_Si–C_O(+3), at this charge or another, in which the host had rearranged further or another defect had formed. That state wasn't taken as a start.", "In the search for starts As_Si–C_O(+3) had another spin within 0.1 eV, so its spin is undecided.", "This As_Si–C_O(+2) lies 0.49 eV above the lowest that was found at that charge, and so is metastable. The level between the two charges' lowest states is at 0.39 eV from the valence band's edge.", "In As_Si–C_O(+2), As has left its site.", "In As_Si–C_O(+2), C has left its site.", "The search for starts, in HSE06 or r²SCAN, met a state well under its own lowest As_Si–C_O(+2), at this charge or another, in which the host had rearranged further or another defect had formed. That state wasn't taken as a start.", "In the search for starts this pair at +3 lay above its separated parts at every Fermi level, so there it isn't bound, and would last only while they can't move.", "In HSE06, DD-r²SCAN, HISS and r²SCAN the charge correction of As_Si–C_O(+3) is large or fits poorly, so the level is less sure.", "A level that involves a strongly relaxed state can depend on the cell. "]}, "run_times": ["HSE06 relaxation and search for lower electronic states in our DFT code, 4 runs (144 atoms): 21 to 64 s each on one H100.", "HSE06 in our DFT code: both charges' relaxations, the points of both curves, and the searches for lower electronic states (144 atoms): 162 s on one H100.", "HSE06 relaxation of the perfect supercell, and band edges in the primitive cell, in our DFT code (144 atoms): 15 s on one H200.", "HSE06 electron–phonon couplings with the band edges in our DFT code (144 atoms): 131 s on one H100.", "DD-r²SCAN in our DFT code: both charges' relaxations, the points of both curves, and the searches for lower electronic states (144 atoms): 223 s on one H100.", "DD-r²SCAN relaxation of the perfect supercell, and band edges in the primitive cell, in our DFT code (144 atoms): 14 s on one H200.", "HISS in our DFT code: both charges' relaxations, the points of both curves, and the searches for lower electronic states (144 atoms): 221 s on one H100.", "HISS relaxation of the perfect supercell, and band edges in the primitive cell, in our DFT code (144 atoms): 24 s on one H200.", "r²SCAN in our DFT code: both charges' relaxations, the points of both curves, and the searches for lower electronic states (144 atoms): 701 s on 32 vCPUs (AMD EPYC 9755).", "r²SCAN relaxation of the perfect supercell, and band edges in the primitive cell, in our DFT code (144 atoms): 10 s on 32 vCPUs (AMD EPYC)."]}